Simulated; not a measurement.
{"formula": "Ti3AlB4", "space_group": "Pmmm", "property": "plasma frequency and Fermi velocity", "method": {"name": "r²SCAN", "program": "The DFT code and BoltzTraP2 26.3.1", "known_error": "In our tests on 28 metals, its plasma frequencies missed the measured ones by 13% in the median and were mostly too high, most of all in the magnets Fe and FeSn, at 1.7 and 2.6 times the measured."}, "notes": ["BoltzTraP2 interpolated the bands from 1040 irreducible k-points. The sums over the Fermi surface are at 300 K, without spin–orbit coupling. The plasma frequency is Drude's, unscreened. All electrons are taken to have one mean free path λ, which isn't calculated. Correlations that make electrons heavier are left out."], "values": {"plasma_frequency_eV": 3.2, "rms_fermi_velocity_1e5_m_per_s": 3.43, "resistivity_times_mean_free_path_1e-16_ohm_m2": 18.1, "lowest_plasma_frequency_eV": 2.59, "highest_plasma_frequency_eV": 3.66, "resistivity_times_mean_free_path_along_best_axis_1e-16_ohm_m2": 15.5, "resistivity_times_mean_free_path_along_worst_axis_1e-16_ohm_m2": 25.7}, "structure": {"cell": {"a": 3.03, "b": 3.289, "c": 8.229}, "sites": [["Ti", "1a", 0, 0, 0], ["Ti", "2s", 0.5, 0, 0.3046], ["Al", "1g", 0, 0.5, 0.5], ["B", "2r", 0, 0.5, 0.2152], ["B", "2t", 0.5, 0.5, 0.1079]], "relaxed_in": "r²SCAN", "starting_structure": "a calculated one, made by putting other elements into a structure from the Materials Project or the Crystallography Open Database and relaxing it with the learned potential PET-OMat"}, "ground_state": {"method": "r²SCAN", "program": "dft", "energy_above_hull_meV_per_atom": 38, "magnetic_order": "none"}, "notes_on_the_results": {"notes": ["The plasma frequency is 3.66 eV along a, 3.25 along b and 2.59 along c, with a root mean square of 3.20. On their own k-mesh, these sums have 0.34 states per eV and atom at the Fermi level.", "The resistivity times λ is 15.5 × 10⁻¹⁶ Ω m² along b, 16.1 along a and 25.7 along c, with a harmonic mean of 18.1."]}, "run_times": {"this_property": ["r²SCAN single point with band energies (8 atoms, 528 k-points, bands at 168 k-points): 12 s on 4 vCPUs (AMD EPYC).", "r²SCAN single point with band energies, 4 runs (8 atoms, 528 k-points): from 7 s (bands at 320 k-points) to 10 s (bands at 1,040 k-points) on 16 vCPUs (AMD EPYC), summing to 33 s.", "BoltzTraP2, band interpolation and Boltzmann transport, 3 runs (8 atoms, 4 bands): from 4 s (168 irreducible k-points) to 10 s (1,040 irreducible k-points) on 4 vCPUs (AMD EPYC), summing to 19 s.", "Together these used 11 vCPU-minutes."]}}